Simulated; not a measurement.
{"formula": "SrCaPo2", "space_group": "R-3m", "property": "effective masses", "method": {"name": "r²SCAN+rVV10 without spin–orbit coupling or phonons, as the bare bands' conductivity masses, averaged over each edge's carriers at 300 K", "program": "The DFT code and BoltzTraP2 26.3.1", "known_error": "Without spin–orbit coupling, masses in compounds of Tl, Pb, Bi, Po or At can be far off, and in our tests on two lead chalcogenides were about four times the measured ones or more."}, "notes": ["A carrier's mass is the harmonic mean over directions.", "The distance to the next band is the least at one k-point, among the states within 0.1 eV of the edge.", "Spin–orbit coupling on its heavy atoms can change the masses markedly.", "Coordinates of k are in the reciprocal axes of the conventional cell.", "The remaining notes are on the crystal's structure and ground state.", "Nearly all the compounds of Po from which the hull is built are copies of like elements' compounds, so a missing competing phase is likelier than usual.", "Without spin–orbit coupling, the gap in r²SCAN+rVV10 of a compound of Pb, Bi or Po can be far wider than the real one, as it is in PbTe and Bi₂Te₃.", "With spin–orbit coupling a gap in r²SCAN+rVV10 is usually too narrow, so it needn't be nearer the real one than the gap without."], "values": {"electron_mass_mₑ": 0.36, "electron_masses_by_direction_mₑ": {"in the ab plane": 0.36, "along c": 0.35}, "electron_density_of_states_mass_mₑ": 0.93, "effective_density_of_conduction_states_at_300_K_per_cm3": 2.2e+19, "conduction_bottom_at": "zone-boundary point k = (0, 0.5, 1)", "distance_to_the_next_conduction_band_eV": 1.69, "hole_mass_mₑ": 0.57, "hole_masses_by_direction_mₑ": {"in the ab plane": 0.58, "along c": 0.55}, "hole_density_of_states_mass_mₑ": 0.83, "effective_density_of_valence_states_at_300_K_per_cm3": 1.9e+19, "valence_top_at": "Γ", "distance_to_the_next_valence_band_eV": 0.0}, "structure": {"cell": {"a": 4.705, "c": 23.068}, "sites": [["Sr", "3a", 0, 0, 0], ["Ca", "3b", 0, 0, 0.5], ["Po", "6c", 0, 0, 0.2457]], "relaxed_in": "r²SCAN+rVV10", "starting_structure": "a guess, made by putting other elements into another crystal's structure, with its cell estimated from like compounds, by learned potentials and a fit to DFT's volumes"}, "ground_state": {"method": "r²SCAN+rVV10", "program": "dft", "energy_above_hull_meV_per_atom": 5, "magnetic_order": "none"}, "run_times": {"this_property": ["r²SCAN+rVV10 single point with band energies, 4 runs (4 atoms, 64 k-points): from 18 s (bands at 48 k-points) to 31 s (bands at 191 k-points) on 4 vCPUs (Intel Xeon), summing to 1.7 min.", "r²SCAN+rVV10 single point with band energies, 2 runs (4 atoms, 64 k-points, bands at 320 k-points): 13 to 14 s each on 16 vCPUs (Intel Xeon).", "BoltzTraP2, band interpolation and Boltzmann transport (4 atoms, 4 bands, 706 irreducible k-points): 25 s on 4 vCPUs (Intel Xeon).", "Together these used 16 vCPU-minutes."]}}